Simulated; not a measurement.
{"formula": "Zr6CON2", "space_group": "R3", "property": "orbital make-up of the electronic states", "method": {"name": "r²SCAN, with Löwdin's projections of the states", "program": "our DFT code", "known_error": "In our tests on 61 crystals, our DFT code and VASP agreed within 0.05 eV on a centre and 1 point on a share nine times in ten, but another choice of orbitals often changes a share by 10 to 60% of itself, and typically moves a centre by 0.1 eV, or by 0.3 for an early metal's d and 0.7 for a metal's p."}, "notes": ["Our DFT code projects the states on free atoms' orbitals, made orthogonal by Löwdin's method, and our own script averages over energy, so counts and shares are approximate.", "A shell's centre is the mean energy of the middle 80% of its filled states, over all its element's atoms, and its marks are the means around their 10% and 90% points. Its count includes its share of the bonds, so a formally empty shell has one too.", "What a shell has below the lowest energy that is counted, as in the 2s bands of N, O and F, is left out, so its count can be short.", "Energies are from the Fermi level, and states are counted down to −12 eV. A shell may have gaps between its marks, so its centre is a mean and needn't be a level. Weight in a distant band can pull a mark far out, and the centre too.", "Densities of states are of both spins, and are converged to about 5%, except beside narrow peaks and in dips. Those at the Fermi level are averaged over about 0.1 eV, so beside a steep edge they take in its tail.", "The rest of the states lies in shells that aren't named, such as most elements' outer s, or in no orbital, as between the atoms. Most metals' empty p shells aren't projected on, so their neighbours' counts and shares take in part of that weight."], "structure": {"cell": {"a": 5.674, "c": 15.788}, "sites": [["Zr", "9b", 0.0035, 0.3266, 0], ["Zr", "9b", 0.0039, 0.6754, 0.4977], ["C", "3a", 0, 0, 0.088], ["O", "3a", 0, 0, 0.5868], ["N", "3a", 0, 0, 0.4116], ["N", "3a", 0, 0, 0.9106]], "relaxed_in": "r²SCAN", "starting_structure": "a calculated one from the Alexandria database"}, "values": {"filled_shells": {"Zr 4d": {"electrons_per_atom": 2.8, "centre_eV": -2.33, "lower_mark_eV": -6.1, "upper_mark_eV": -0.3}, "C 2p": {"electrons_per_atom": 3.2, "centre_eV": -3.22, "lower_mark_eV": -4.5, "upper_mark_eV": -2.0}, "O 2p": {"electrons_per_atom": 4.9, "centre_eV": -6.71, "lower_mark_eV": -7.0, "upper_mark_eV": -4.9}, "N 2p": {"electrons_per_atom": 4.1, "centre_eV": -4.59, "lower_mark_eV": -5.5, "upper_mark_eV": -3.0}}, "states_at_the_fermi_level_per_eV_per_atom": 0.41, "mean_states_per_eV_per_atom_in_ranges_from_the_fermi_level": {"−1.5 to 0 eV": 0.64, "−0.3 to 0 eV": 0.59, "0 to 0.3 eV": 0.33, "0 to 1.5 eV": 0.34}, "shares_at_the_fermi_level_percent": {"Zr 4d": 80, "N 2p": 4, "C 2p": 4, "O 2p": 1, "the rest": 11}, "states_at_the_fermi_level_per_eV_per_atom_of_its_element": {"Zr 4d": 0.55, "C 2p": 0.16, "O 2p": 0.051, "N 2p": 0.086}}, "ground_state": {"method": "r²SCAN", "program": "our DFT code", "energy_above_hull_meV_per_atom": 70, "magnetic_order": "none"}, "notes_on_the_results": {"notes": ["Within 1.5 eV of the Fermi level the density of states, per eV and atom and averaged over about 0.1 eV, is highest (0.83) at −1.10 eV. It stays above half of that from −1.58 to −0.03 eV, which reaches beyond those 1.5 eV. Within 1.5 eV of the Fermi level it is lowest (0.18) at +1.20 eV."]}, "run_times": {"this_property": ["Our DFT code, r²SCAN single point with density of states (10 atoms, 8×8×8 k-mesh, 14×14×14 k-mesh for the density of states): 35 s on 16 vCPUs (AMD EPYC)."]}}